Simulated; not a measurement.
{"formula": "TaVCo2Sn2", "space_group": "Pm", "property": "effective masses", "method": {"name": "r²SCAN without spin–orbit coupling or phonons, as the bare bands' conductivity masses, averaged over each edge's carriers at 300 K", "program": "The DFT code and BoltzTraP2 26.3.1", "known_error": "We have no test on the edges of a gap that may lie between d levels, whose masses depend strongly on the functional."}, "notes": ["A carrier's mass is the harmonic mean over directions.", "The distance to the next band is the least at one k-point, among the states within 0.1 eV of the edge.", "Spin–orbit coupling on its heavy atoms can change the masses markedly.", "Coordinates of k are in the reciprocal axes of the conventional cell.", "The remaining notes are on the crystal's structure and ground state.", "r²SCAN puts the magnetic metals Cr, Fe and Co too low in energy beside many of their compounds, so one that has been made can seem unstable, most of all where that element is among its competing phases.", "In an intermetallic compound, boride, carbide or silicide of a transition metal, the gap in r²SCAN can be too wide as well as too narrow."], "structure": {"cell": {"a": 8.264, "b": 4.138, "c": 12.399, "beta": 109.48}, "sites": [["Ta", "1a", 0, 0, 0], ["Ta", "1a", 0.2499, 0, 0.4986], ["Ta", "1a", 0.5015, 0, 0.0013], ["Ta", "1b", 0.1244, 0.5, 0.7484], ["V", "1a", 0.7506, 0, 0.5003], ["V", "1b", 0.3761, 0.5, 0.2515], ["V", "1b", 0.6264, 0.5, 0.7505], ["V", "1b", 0.8757, 0.5, 0.25], ["Co", "1a", 0.0584, 0, 0.6222], ["Co", "1a", 0.3155, 0, 0.1282], ["Co", "1a", 0.565, 0, 0.6241], ["Co", "1a", 0.8138, 0, 0.1286], ["Co", "1b", 0.1881, 0.5, 0.3726], ["Co", "1b", 0.4403, 0.5, 0.8738], ["Co", "1b", 0.6861, 0.5, 0.3746], ["Co", "1b", 0.9342, 0.5, 0.8737], ["Sn", "1a", 0.1256, 0, 0.2498], ["Sn", "1a", 0.3798, 0, 0.7487], ["Sn", "1a", 0.6273, 0, 0.2542], ["Sn", "1a", 0.8697, 0, 0.7475], ["Sn", "1b", 0.2518, 0.5, 0.0027], ["Sn", "1b", 0.5053, 0.5, 0.5003], ["Sn", "1b", 0.7513, 0.5, 0.002], ["Sn", "1b", 0.9936, 0.5, 0.4955]], "relaxed_in": "r²SCAN", "starting_structure": "a calculated one from the Open Quantum Materials Database"}, "values": {"electron_mass_mₑ": 0.8, "electron_masses_by_direction_mₑ": {"at 3° from the normal to the ab plane": 0.55, "along b": 0.95, "at 3° from a": 1.1}, "electron_density_of_states_mass_mₑ": 0.72, "effective_density_of_conduction_states_at_300_K_per_cm3": 1.5e+19, "conduction_bottom_at": "zone-boundary point k = (0, 0.5, 0.5)", "distance_to_the_next_conduction_band_eV": 0.05, "hole_mass_mₑ": 1.6, "hole_masses_by_direction_mₑ": {"at 4° from a": 1.4, "along b": 1.6, "at 4° from the normal to the ab plane": 1.7}, "hole_density_of_states_mass_mₑ": 2.8, "effective_density_of_valence_states_at_300_K_per_cm3": 1.2e+20, "valence_top_at": "zone-boundary point k = (0, 0.5, 0)", "distance_to_the_next_valence_band_eV": 0.0}, "ground_state": {"method": "r²SCAN", "program": "dft", "energy_above_hull_meV_per_atom": 15, "magnetic_order": "none"}, "run_times": {"this_property": ["r²SCAN single point with band energies, 5 runs (24 atoms, 24 k-points): from 27 s (bands at 44 k-points) to 3.1 min (bands at 320 k-points) on 16 vCPUs (AMD EPYC), summing to 11 min.", "BoltzTraP2, band interpolation and Boltzmann transport (24 atoms, 21 bands, 540 irreducible k-points): 10 s on 4 vCPUs (AMD EPYC).", "Together these used 2.8 vCPU-hours."]}}